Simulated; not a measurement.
{"formula": "HfZrAl4", "space_group": "F-43m", "property": "electron–phonon coupling and superconductivity", "method": {"name": "Harmonic phonons and their coupling to the electrons by linear response in PBEsol, with spin–orbit coupling, and then the isotropic Eliashberg equations, with an assumed μ* of 0.13, the conventional value (arXiv:cond-mat/9604124), which we take at the phonons' root mean square energy", "program": "dft", "known_error": "In our tests on 11 heavy superconductors it gave 0.4 to 3.4 times the measured transition temperatures, and typically 0.8 times."}, "notes": ["The mesh of phonons stands for a supercell 13 Å wide. The electrons' smearing of 0.4 eV, with which the phonons were calculated, can hide a weak charge-density wave. For the sums over the Fermi surface, the phonons and their coupling were interpolated onto a much denser mesh.", "A transition temperature of zero means that none was found down to 0.1 K.", "It's in PBEsol since we don't run r²SCAN's linear response with spin–orbit coupling."], "caution": "Some of these results are doubtful; see the notes after them.", "values": {"electron_phonon_coupling_lambda": 0.08, "lambda_by_the_element_that_moves": {"Hf": 0.02, "Zr": 0.02, "Al": 0.03}, "three_lowest_branches_share_of_lambda_percent": 27, "most_strongly_coupled_share_of_the_zone_that_gives_half_of_lambda_percent": 29, "superconducting_temperature_K": 0.0, "superconducting_temperature_at_other_mu_star_K": {"0.10": 0, "0.16": 0}, "superconducting_temperature_anisotropic_K": 0.0, "sommerfeld_coefficient_with_phonon_enhancement_mJ_per_K2_per_mol_of_formula_units": 3.4, "states_of_both_spins_at_fermi_level_per_eV_per_atom": 0.22, "plasma_energy_eV": 1.5, "root_mean_square_fermi_speed_1e6_m_per_s": 0.27, "coupling_weighted_logarithmic_mean_phonon_energy_meV": 20, "coupling_weighted_root_mean_square_phonon_energy_meV": 24, "lambda_times_mean_square_phonon_energy_meV2": 48, "phonon_energy_below_which_half_of_lambda_lies_meV": 19, "highest_phonon_energy_meV": 61}, "structure": {"cell": {"a": 7.467}, "sites": [["Hf", "4a", 0, 0, 0], ["Zr", "4c", 0.25, 0.25, 0.25], ["Al", "16e", 0.6251, 0.6251, 0.6251]], "relaxed_in": "r²SCAN", "starting_structure": "a calculated one from the Alexandria database"}, "ground_state": {"method": "r²SCAN", "program": "dft", "energy_above_hull_meV_per_atom": 5, "magnetic_order": "none"}, "notes_on_the_results": {"notes": ["The values aren't for the structure given, but for the one to which it relaxes again in PBEsol without spin–orbit coupling, where its volume is 1.2% smaller.", "With an eighth of the points on the mesh for the Fermi surface, λ comes out 5% higher. The full mesh's density of states is within 3% of the converged one. The phonons' own mesh wasn't refined. At q = (0.5, 0.5, 0.5) in the reciprocal axes of the cell that is given, where a distortion would double the primitive cell, the phonons are merely interpolated, so an instability there could be missed."]}, "run_times": {"this_property": ["PBEsol single point, 2 runs (6 atoms): 5 s (5×5×5 k-mesh) and 6 s (1,024 k-points) on 4 vCPUs (Intel Xeon).", "PBEsol relaxation (6 atoms, 7×7×7 k-mesh, 5 steps): 8 s on 4 vCPUs (Intel Xeon).", "PBEsol+SOC DFPT electron–phonon coupling with its ground state, Boltzmann resistivity and Eliashberg equations (6 atoms, 432 k-points, 16-point q-mesh, 8,192-point fine k- and q-mesh): 27 min on 60 vCPUs (Intel Xeon).", "Together these used 27 vCPU-hours."]}}